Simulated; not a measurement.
{"formula": "TmAsSe", "space_group": "Pnma", "property": "optical response and colour of a metal", "method": {"name": "r²SCAN", "program": "our DFT code", "known_error": "In our tests on 21 metals, its reflectance near 633 nm missed the measured one by 4 percentage points in the median, but by 19 to 28 in copper, TiN and AuAl₂, and in an earlier test by 38 in VN."}, "notes": ["The spectrum is that of independent particles, without local fields or spin–orbit coupling. The free electrons' damping isn't calculated, but taken as 0.1 eV. The transitions between bands are smeared by 0.1 eV, and their lifetimes, which would smooth peaks and dips, are left out.", "A reflectance is a flat surface's at normal incidence, and the colour is that of its mirror reflection in daylight. They and ε are means over polarisations. The film is free-standing and has that mean ε, and the sunlight is AM1.5G. The sphere is far smaller than the wavelength, and a value for a range is a mean over photon energy. The dip is the lowest clear local minimum from 390 to 750 nm, and its place is only rough.", "The 4f electrons of Tm are held in the core, so every transition from or to them is missing.", "The remaining notes are on the crystal's structure and ground state.", "Tm is calculated as trivalent, with its 4f electrons held in the core, so their moment and levels are left out. Its PAW file is pslibrary's, regenerated with an added f projector that was set by agreement with VASP.", "Tm's empty 4f level may really lie below the conduction band, and narrow the gap."], "caution": "Some of these results are doubtful; see the notes after them.", "structure": {"cell": {"a": 17.257, "b": 3.85, "c": 3.88}, "sites": [["Tm", "4c", 0.1397, 0.25, 0.2358], ["As", "4c", 0.0015, 0.25, 0.7168], ["Se", "4c", 0.3124, 0.25, 0.2381]], "relaxed_in": "r²SCAN", "starting_structure": "a calculated one from the Materials Project"}, "values": {"unscreened_plasma_energy_of_free_electrons_eV": null, "polarisation_of_plasmon_and_onset": "none, as they are those of the mean ε", "lowest_plasmon_eV": null, "interband_onset_eV": null, "reflectance_percent": {"450 nm": 33, "550 nm": 47, "633 nm": 49, "650 nm": 50}, "permittivity_at_633_nm": {"ε1": 0.85, "ε2": 14}, "dip_in_reflectance": {"wavelength_nm": 410, "reflectance_percent": 30}, "interband_ε2": {"0.5 eV": 22, "0.75 eV": 27, "1 eV": 18, "1.25 eV": 24, "1.5 eV": 19, "2 eV": 13, "3 eV": 5.7, "5 eV": 11}, "colour_CIELAB": {"L*": 73, "a*": -3, "b*": 14, "C*": 15}, "sunlight_absorbed_by_an_opaque_piece_percent": 54, "daylight_through_a_10_nm_film_percent": 37, "width_of_hyperbolic_range_eV": 0.0, "absorption_of_a_small_sphere_in_water_um2_per_um3": {"400 to 700 nm": 15, "700 to 1350 nm": 3.1}, "mean_interband_ε2_from_800_to_2500_nm": 22}, "ground_state": {"method": "r²SCAN", "program": "our DFT code", "energy_above_hull_meV_per_atom": 0, "magnetic_order_without_4f_moments": "none"}, "notes_on_the_results": {"notes": ["In this method it is a semimetal, whose few free carriers depend on how the Fermi level is smeared. Their plasma energy comes out about 0.5 eV (0.1 along a, 0.8 along b and 0.4 along c), which is too rough to count as a value, and the plasmon gets none either.", "Up to 8 eV, the mean ε₂ of the transitions between bands has local peaks of 29 at 0.7 eV, 24 at 1.3 eV and 13 at 5.5 eV. It is already over 1 at 0.3 eV, the lowest energy that is looked at, so no onset is given.", "At 633 nm, by axis, ε is 11 + 4.6i along a, −8.0 + 17i along b and −0.13 + 21i along c. Depending on the polarisation, it reflects 31% along a, 62% along b and 55% along c, a contrast of 31 points.", "Between 0.5 and 5 eV, a small sphere of it in water absorbs with its most prominent peak at 2.67 eV, where its cross-section for each volume is 22 μm² per μm³ and ε is 0.57 + 6.6i for the polarisation that absorbs most. By 5 eV that cross-section has risen further, to 34. The sphere's plasmon needs ε₁ near −3.5 and a small ε₂.", "From 1.61 eV to 2.73 eV, ε₁ is negative for one polarisation and positive for another, and that is the widest of several such stretches. But to count as hyperbolic it has to be larger in size than ε₂ in both, and no such range is 0.05 eV wide. Within that stretch it comes nearest at 2.00 eV, where ε is 11 + 4.6i along a, −7.3 + 15i along b and 1.0 + 20i along c.", "The remaining notes are on the crystal's structure and ground state.", "The ground state's bands, in r²SCAN, touch or overlap only slightly, and that functional can close a real gap."]}, "run_times": {"this_property": ["Our DFT code, r²SCAN single point with independent-particle optics (12 atoms, 128 k-points, 64-point k-mesh for the optics, 178 bands, k·p interpolation between the k-points): 2.9 min on 4 vCPUs (AMD EPYC)."]}}